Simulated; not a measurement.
{"formula": "Sc2Zr3TaN6", "space_group": "C2/m", "property": "orbital make-up of the electronic states", "method": {"name": "r²SCAN, with Löwdin's projections of the states", "program": "our DFT code", "known_error": "In our tests on 61 crystals, our DFT code and VASP agreed within 0.05 eV on a centre and 1 point on a share nine times in ten, but another choice of orbitals often changes a share by 10 to 60% of itself, and typically moves a centre by 0.1 eV, or by 0.3 for an early metal's d and 0.7 for a metal's p."}, "notes": ["Our DFT code projects the states on free atoms' orbitals, made orthogonal by Löwdin's method, and our own script averages over energy, so counts and shares are approximate.", "A shell's centre is the mean energy of the middle 80% of its filled states, over all its element's atoms, and its marks are the means around their 10% and 90% points. Its count includes its share of the bonds, so a formally empty shell has one too.", "What a shell has below the lowest energy that is counted, as in the 2s bands of N, O and F, is left out, so its count can be short.", "Energies are from the Fermi level, and states are counted down to −12 eV. A shell may have gaps between its marks, so its centre is a mean and needn't be a level. Weight in a distant band can pull a mark far out, and the centre too.", "Densities of states are of both spins, and are converged to about 5%, except beside narrow peaks and in dips. Those at the Fermi level are averaged over about 0.1 eV, so beside a steep edge they take in its tail.", "The rest of the states lies in shells that aren't named, such as most elements' outer s, or in no orbital, as between the atoms. Most metals' empty p shells aren't projected on, so their neighbours' counts and shares take in part of that weight.", "The d shell of Sc is wide enough to take in part of the neighbours' states, so its weight in the filled states and at the Fermi level can be too high.", "These states are calculated without spin–orbit coupling, which would split Ta 5d."], "values": {"filled_shells": {"Sc 3d": {"electrons_per_atom": 1.5, "centre_eV": -4.37, "lower_mark_eV": -6.6, "upper_mark_eV": -0.8}, "Zr 4d": {"electrons_per_atom": 2.4, "centre_eV": -4.32, "lower_mark_eV": -6.8, "upper_mark_eV": -0.6}, "Ta 5d": {"electrons_per_atom": 3.2, "centre_eV": -4.43, "lower_mark_eV": -6.8, "upper_mark_eV": -0.5}, "N 2p": {"electrons_per_atom": 4.2, "centre_eV": -5.23, "lower_mark_eV": -6.8, "upper_mark_eV": -3.6}}, "states_at_the_fermi_level_per_eV_per_atom": 0.26, "mean_states_per_eV_per_atom_in_ranges_from_the_fermi_level": {"−1.5 to 0 eV": 0.21, "−0.3 to 0 eV": 0.26, "0 to 0.3 eV": 0.26, "0 to 1.5 eV": 0.36}, "shares_at_the_fermi_level_percent": {"Zr 4d": 44, "Ta 5d": 20, "N 2p": 18, "Sc 3d": 15, "the rest": 3}, "states_at_the_fermi_level_per_eV_per_atom_of_its_element": {"Sc 3d": 0.23, "Zr 4d": 0.46, "Ta 5d": 0.63, "N 2p": 0.096}}, "structure": {"cell": {"a": 5.526, "b": 9.573, "c": 5.528, "beta": 109.51}, "sites": [["Sc", "4g", 0, 0.1666, 0], ["Zr", "2c", 0, 0, 0.5], ["Zr", "4h", 0, 0.3302, 0.5], ["Ta", "2b", 0, 0.5, 0], ["N", "4i", 0.2515, 0, 0.2462], ["N", "8j", 0.245, 0.3351, 0.239]], "relaxed_in": "r²SCAN", "starting_structure": "a calculated one from the Alexandria database"}, "ground_state": {"method": "r²SCAN", "program": "our DFT code", "energy_above_hull_meV_per_atom": 62, "magnetic_order": "none"}, "notes_on_the_results": {"notes": ["Within 1.5 eV of the Fermi level the density of states, per eV and atom and averaged over about 0.1 eV, is highest (0.47) at the upper end of that range. Within 1.5 eV of the Fermi level it is lowest (0.13) at the lower end of that range."]}, "run_times": {"this_property": ["Our DFT code, r²SCAN single point with density of states (12 atoms, 448 k-points, 2,548-point k-mesh for the density of states): 34 s on 16 vCPUs (AMD EPYC)."]}}